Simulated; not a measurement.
{"formula": "Ba2SiTe4", "space_group": "P2_1/m", "property": "infrared spectrum", "method": {"name": "r²SCAN+rVV10, from the harmonic vibrations at Γ and the Born charges, with the response to a field in r²SCAN", "program": "dft", "known_error": "In our tests of r²SCAN on 200 measured infrared and Raman lines of 41 crystals, half of the frequencies were within 1.6% and nine in ten within 7%, soft ones worst, but no intensity was compared with a measurement."}, "notes": ["By symmetry, the optical modes are 13Ag + 8Bg, seen in Raman spectra alone; and 7Au + 11Bu, seen in infrared spectra alone.", "The lines are at their harmonic, transverse frequencies. Stability away from Γ wasn't calculated. Intensities are areas, averaged over directions and for a mole of the formula as it's written. A relative one has the largest as 100, and is null where symmetry forbids the line. Brackets give the direction of the field that is absorbed. Only the main shares of the kinetic energy are given. A line with no motion named may still stretch bonds.", "The values leave out spin–orbit coupling.", "The remaining notes are on the crystal's structure and ground state.", "The gap in r²SCAN+rVV10 is typically 20 to 30% too narrow, by our tests.", "With spin–orbit coupling a gap in r²SCAN+rVV10 is usually too narrow, so it needn't be nearer the real one than the gap without."], "caution": "Some of these results are doubtful; see the notes after them.", "structure": {"cell": {"a": 7.491, "b": 7.601, "c": 9.634, "beta": 108.84}, "sites": [["Ba", "2e", 0.2176, 0.25, 0.0497], ["Ba", "2e", 0.2785, 0.25, 0.575], ["Si", "2e", 0.7911, 0.25, 0.2077], ["Te", "2e", 0.5924, 0.25, 0.3738], ["Te", "2e", 0.6257, 0.25, 0.9354], ["Te", "4f", 0.0093, 0.5076, 0.2702]], "relaxed_in": "r²SCAN+rVV10", "starting_structure": "a calculated one from the Materials Project"}, "values": {"infrared_active_lines": 18, "strongest_line_cm-1": 355, "its_intensity_km_per_mol": 351, "total_intensity_km_per_mol": 1220, "highest_polar_longitudinal_frequency_cm-1": 370, "lines": [{"frequency_cm-1": 9, "symmetry": "Au (∥ b)", "relative_intensity": 18, "raman_active": false, "kinetic_energy": "Te 70%, Ba 30%"}, {"frequency_cm-1": 28, "symmetry": "Bg", "relative_intensity": null, "raman_active": true, "kinetic_energy": "Ba 52%, Te 48%"}, {"frequency_cm-1": 34, "symmetry": "Ag", "relative_intensity": null, "raman_active": true, "kinetic_energy": "Te 55%, Ba 43%"}, {"frequency_cm-1": 39, "symmetry": "Au (∥ b)", "relative_intensity": 0, "raman_active": false, "kinetic_energy": "Te 97%", "motion": "turns SiTe₄ groups"}, {"frequency_cm-1": 39, "symmetry": "Bg", "relative_intensity": null, "raman_active": true, "kinetic_energy": "Te 95%"}, {"frequency_cm-1": 50, "symmetry": "Bg", "relative_intensity": null, "raman_active": true, "kinetic_energy": "Te 78%, Ba 20%"}, {"frequency_cm-1": 52, "symmetry": "Au (∥ b)", "relative_intensity": 0, "raman_active": false, "kinetic_energy": "Ba 97%"}, {"frequency_cm-1": 53, "symmetry": "Ag", "relative_intensity": null, "raman_active": true, "kinetic_energy": "Te 65%, Ba 31%", "motion": "shifts SiTe₄ groups"}, {"frequency_cm-1": 57, "symmetry": "Bu (⊥ b)", "relative_intensity": 4, "raman_active": false, "kinetic_energy": "Ba 68%, Te 32%"}, {"frequency_cm-1": 61, "symmetry": "Ag", "relative_intensity": null, "raman_active": true, "kinetic_energy": "Te 61%, Ba 37%"}, {"frequency_cm-1": 63, "symmetry": "Bg", "relative_intensity": null, "raman_active": true, "kinetic_energy": "Ba 85%"}, {"frequency_cm-1": 64, "symmetry": "Bu (⊥ b)", "relative_intensity": 2, "raman_active": false, "kinetic_energy": "Te 83%, Ba 17%", "motion": "turns SiTe₄ groups"}, {"frequency_cm-1": 67, "symmetry": "Ag", "relative_intensity": null, "raman_active": true, "kinetic_energy": "Ba 61%, Te 39%"}, {"frequency_cm-1": 71, "symmetry": "Bg", "relative_intensity": null, "raman_active": true, "kinetic_energy": "Te 83%"}, {"frequency_cm-1": 75, "symmetry": "Ag", "relative_intensity": null, "raman_active": true, "kinetic_energy": "Te 72%, Ba 24%"}, {"frequency_cm-1": 79, "symmetry": "Au (∥ b)", "relative_intensity": 1, "raman_active": false, "kinetic_energy": "Te 95%", "motion": "bends SiTe₄ groups"}, {"frequency_cm-1": 80, "symmetry": "Au (∥ b)", "relative_intensity": 0, "raman_active": false, "kinetic_energy": "Te 88%", "motion": "bends SiTe₄ groups"}, {"frequency_cm-1": 81, "symmetry": "Bu (⊥ b)", "relative_intensity": 36, "raman_active": false, "kinetic_energy": "Ba 65%, Te 33%"}, {"frequency_cm-1": 81, "symmetry": "Ag", "relative_intensity": null, "raman_active": true, "kinetic_energy": "Ba 56%, Te 42%"}, {"frequency_cm-1": 84, "symmetry": "Bg", "relative_intensity": null, "raman_active": true, "kinetic_energy": "Te 97%", "motion": "bends SiTe₄ groups"}, {"frequency_cm-1": 85, "symmetry": "Ag", "relative_intensity": null, "raman_active": true, "kinetic_energy": "Ba 65%, Te 33%"}, {"frequency_cm-1": 90, "symmetry": "Bu (⊥ b)", "relative_intensity": 20, "raman_active": false, "kinetic_energy": "Te 56%, Ba 38%"}, {"frequency_cm-1": 91, "symmetry": "Au (∥ b)", "relative_intensity": 23, "raman_active": false, "kinetic_energy": "Te 73%, Ba 27%"}, {"frequency_cm-1": 92, "symmetry": "Bu (⊥ b)", "relative_intensity": 5, "raman_active": false, "kinetic_energy": "Te 79%, Ba 20%", "motion": "bends SiTe₄ groups"}, {"frequency_cm-1": 98, "symmetry": "Bg", "relative_intensity": null, "raman_active": true, "kinetic_energy": "Te 74%, Ba 26%"}, {"frequency_cm-1": 98, "symmetry": "Bu (⊥ b)", "relative_intensity": 21, "raman_active": false, "kinetic_energy": "Ba 69%, Te 29%"}, {"frequency_cm-1": 101, "symmetry": "Ag", "relative_intensity": null, "raman_active": true, "kinetic_energy": "Te 60%, Ba 38%"}, {"frequency_cm-1": 113, "symmetry": "Ag", "relative_intensity": null, "raman_active": true, "kinetic_energy": "Te 84%", "motion": "bends SiTe₄ groups"}, {"frequency_cm-1": 116, "symmetry": "Bu (⊥ b)", "relative_intensity": 5, "raman_active": false, "kinetic_energy": "Te 71%, Ba 28%", "motion": "bends SiTe₄ groups"}, {"frequency_cm-1": 126, "symmetry": "Bu (⊥ b)", "relative_intensity": 7, "raman_active": false, "kinetic_energy": "Te 73%, Ba 26%", "motion": "bends SiTe₄ groups"}, {"frequency_cm-1": 126, "symmetry": "Ag", "relative_intensity": null, "raman_active": true, "kinetic_energy": "Te 70%, Ba 29%", "motion": "bends SiTe₄ groups"}, {"frequency_cm-1": 159, "symmetry": "Ag", "relative_intensity": null, "raman_active": true, "kinetic_energy": "Te 99%", "motion": "stretches Si–Te symmetrically"}, {"frequency_cm-1": 159, "symmetry": "Bu (⊥ b)", "relative_intensity": 6, "raman_active": false, "kinetic_energy": "Te 98%", "motion": "stretches Si–Te symmetrically"}, {"frequency_cm-1": 346, "symmetry": "Ag", "relative_intensity": null, "raman_active": true, "kinetic_energy": "Si 89%", "motion": "stretches Si–Te antisymmetrically"}, {"frequency_cm-1": 355, "symmetry": "Bu (⊥ b)", "relative_intensity": 100, "raman_active": false, "kinetic_energy": "Si 90%", "motion": "stretches Si–Te antisymmetrically"}, {"frequency_cm-1": 357, "symmetry": "Bg", "relative_intensity": null, "raman_active": true, "kinetic_energy": "Si 88%", "motion": "stretches Si–Te antisymmetrically"}, {"frequency_cm-1": 357, "symmetry": "Au (∥ b)", "relative_intensity": 48, "raman_active": false, "kinetic_energy": "Si 88%", "motion": "stretches Si–Te antisymmetrically"}, {"frequency_cm-1": 361, "symmetry": "Ag", "relative_intensity": null, "raman_active": true, "kinetic_energy": "Si 89%", "motion": "stretches Si–Te antisymmetrically"}, {"frequency_cm-1": 363, "symmetry": "Bu (⊥ b)", "relative_intensity": 50, "raman_active": false, "kinetic_energy": "Si 88%", "motion": "stretches Si–Te antisymmetrically"}]}, "ground_state": {"method": "r²SCAN+rVV10", "program": "dft", "energy_above_hull_meV_per_atom": 3, "magnetic_order": "none"}, "notes_on_the_results": {"notes": ["The Born charges, as means over directions and each element's atoms, are 2.74 for Ba, 2.21 for Si and −1.92 for Te.", "The polar mode at 9 cm⁻¹ is so soft that a small error in the forces would move it far.", "The lowest vibration at Γ, at 9 cm⁻¹, is too near zero to tell whether the crystal would distort.", "The remaining notes are on the crystal's structure and ground state.", "Learned potentials relaxed some other structures of this formula and put them higher, and DFT didn't calculate them, so one may still be lower."]}, "run_times": {"this_property": ["r²SCAN+rVV10 finite-difference Γ-point phonons with their ground state, 2 runs (14 atoms): 3.2 min (54 k-points) and 9.5 min (180 k-points) on 16 vCPUs (AMD EPYC).", "r²SCAN DFPT permittivity and Born charges with their ground state (14 atoms, 54 k-points, 54-point k-mesh for the density and further k-points of its own for the field's response): 2.3 min on 16 vCPUs (AMD EPYC).", "Together these used 4.0 vCPU-hours."]}}